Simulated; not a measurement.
{"formula": "LaMg3Bi3", "space_group": "P6_3/m", "property": "spin–orbit splittings at the band edges", "method": {"name": "r²SCAN with spin–orbit coupling", "program": "dft", "known_error": "In our tests on 11 semiconductors with no atom heavier than tellurium, r²SCAN's split-off energies were typically 5% under the measured ones (in Carrier and Wei, arXiv:cond-mat/0403409), while its gaps are usually too narrow, and its spin splittings have had only one test against measurement (Sakano et al., arXiv:1205.3005)."}, "notes": ["The bands, and so the gap, were made self-consistent with spin–orbit coupling, with no atom moved.", "The crystal has an inversion, which with time reversal keeps every level twofold, so no band's spins are split.", "Coordinates of k are in the reciprocal axes of the conventional cell.", "The remaining notes are on the crystal's structure and ground state.", "The ground state's two gaps alone don't show whether spin–orbit coupling has inverted the bands.", "Without spin–orbit coupling, the gap in r²SCAN+rVV10 of a compound of Pb, Bi or Po can be far wider than the real one, as it is in PbTe and Bi₂Te₃.", "With spin–orbit coupling a gap in r²SCAN+rVV10 is usually too narrow, unless the bands are inverted, so it needn't be nearer the real one than the gap without."], "caution": "Some of these results are doubtful; see the notes after them.", "values": {"r²SCAN_gap_without_the_coupling_eV": 0.69, "r²SCAN_gap_with_the_coupling_eV": 0.31, "valence_top_at": "Γ", "conduction_bottom_at": "near k = (0.23, 0.23, 0)", "valence_spin_splitting_meV": 0, "valence_spin_splitting_coefficient_α_eV_Å": 0, "conduction_spin_splitting_meV": 0, "conduction_spin_splitting_coefficient_α_eV_Å": 0}, "structure": {"cell": {"a": 11.534, "c": 4.54}, "sites": [["La", "2c", "1/3", "2/3", 0.25], ["Mg", "6h", 0.4073, 0.0438, 0.25], ["Bi", "6h", 0.4294, 0.3026, 0.25]], "relaxed_in": "r²SCAN+rVV10", "starting_structure": "a calculated one from the Alexandria database"}, "ground_state": {"method": "r²SCAN+rVV10", "program": "dft", "energy_above_hull_meV_per_atom": 116, "magnetic_order": "none"}, "notes_on_the_results": {"notes": ["In so narrow a gap the coupling may have inverted the bands, which this calculation doesn't check.", "Without the coupling, the valence edge at Γ has three levels within 464 meV. With it, the second pair of levels there lies 410 meV lower than the first, and the third 964 meV lower. The closest fit to one threefold level has a split-off energy of 676 meV. That doesn't count as a value, since levels so far apart may be unrelated, and fit by chance.", "Without the coupling, the conduction edge isn't a threefold level that lies clear of the other bands, so it gets no split-off energy.", "The remaining notes are on the crystal's structure and ground state.", "The crystal lies 116 meV per atom above another structure of this formula, one built by analogy with a form of AcMg₃Bi₃, in space group R-3."]}, "run_times": {"this_property": ["r²SCAN single point, 2 runs (14 atoms): 15 s (20 k-points) and 17 s (128 k-points) on 4 vCPUs (Intel Xeon).", "r²SCAN single point with band energies, 2 runs (14 atoms, 63 k-points): 7 s (bands at 26 k-points) and 9 s (bands at 63 k-points) on 16 vCPUs (AMD EPYC).", "r²SCAN single point with band energies (14 atoms, 63 k-points, bands at 14 k-points): 40 s on 4 vCPUs (Intel Xeon).", "r²SCAN+SOC single point with band energies (14 atoms, 54 k-points, with a search for the band edges over many further k-points): 36 s on 16 vCPUs (Intel Xeon).", "Together these used 19 vCPU-minutes."]}}